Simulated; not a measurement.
{"formula": "LaCo2GeN", "space_group": "Cmcm", "property": "magnetic moments under pressure", "method": {"name": "r²SCAN, from cells of slightly less and more volume with the shape and atoms relaxed, at 0 K", "program": "dft", "known_error": "In our tests of r²SCAN on three strongly magnetic metals, the net moment's fall with pressure was within 12% of the measured one in two of them, but three times too small in YFe₂, and in 29 crystals whose d ln m/d ln V was 1 or more, another meta-GGA found no magnetic order in half, and typically differed by a factor of two in the rest."}, "notes": ["The remaining notes are on the crystal's structure and ground state.", "r²SCAN can give a metal moments that are too large, or that the real one lacks, and can choose the wrong order.", "r²SCAN puts the magnetic metals Cr, Fe and Co too low in energy beside many of their compounds, so this crystal's energy above the hull may be too high."], "caution": "The crystal's structure or ground state is in some doubt; see the notes after the results.", "structure": {"cell": {"a": 3.849, "b": 11.12, "c": 6.896}, "sites": [["La", "4c", 0, 0.4478, 0.25], ["Co", "8f", 0, 0.1606, 0.0586], ["Ge", "4c", 0, 0.7264, 0.25], ["N", "4a", 0, 0, 0]], "relaxed_in": "r²SCAN", "starting_structure": "a calculated one from the Alexandria database"}, "values": {"log_moment_slope_with_log_volume": 1.68, "hydrostatic_bulk_modulus_GPa": 127}, "ground_state": {"method": "r²SCAN", "program": "dft", "energy_above_hull_meV_per_atom": 61, "magnetic_order": "antiferromagnetic"}, "notes_on_the_results": {"notes": ["With 2% less and more volume (steps of 0.02 in ln V), and the shape and atoms relaxed, in the same magnetic order, the pressure changes by +2.70 and −2.40 GPa, which is a bulk modulus of 127 GPa. Each 1% of volume changes a by 0.27%, b by 0.36% and c by 0.37%.", "The integral of the spin density's size, which is 0.64 μB per atom, changes by −3.41% when squeezed and by +3.30% when stretched, so d ln m/d ln V is 1.68.", "The remaining notes are on the crystal's structure and ground state.", "In its magnetic order, a distortion shifts atoms by up to 0.01 Å, which is averaged out in the structure that is given."]}, "run_times": {"this_property": ["r²SCAN relaxation in a fixed cell, 7 runs (20 atoms, 300 k-points, spin-polarised): from 63 s (3 steps) to 2.0 min (4 steps) on 16 vCPUs (AMD EPYC), summing to 10 min."]}}